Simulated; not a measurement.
{"material": "amorphous SiO₂/largely crystalline HfO₂ with an oxide layer of 75% Pm and 25% Eu", "family": "dipole layers between amorphous silica and largely crystalline hafnia", "design": {"dopant": "Eu", "codopant": "Pm", "share": 75}, "added_cations_1e14_per_cm2": {"Eu": 1.81, "Pm": 5.44}, "method": "Learned potentials made this structure. NEP89 quenched the two films, and PET-MAD relaxed them, and then, with every mass set to 25 u, melted the middle of the stack at 5000 K, held it at 3200 K for 4.5 ps, cooled it to 1400 K in 9 ps and then to 100 K, and relaxed it. r²SCAN in VASP at 420 eV (PAW, Γ point, dipole correction) then relaxed it for up to 12 steps, towards 0.12 eV/Å. Atoms tagged 0 stayed where the potentials put them, and those tagged 2 moved as one body. A threshold shift is the vacuum step of a blank, which is the same stack with a layer of HfO₂, less this stack's. The learned potential is poor for open 4f shells, so it melted Y in place of Eu, and only the DFT relaxation tells the two apart. There Eu is trivalent, with its 4f electrons held in the core, so their levels are left out of the gap. The learned potential is poor for open 4f shells, so it melted La in place of Pm, and only the DFT relaxation tells the two apart. There Pm is trivalent, with its 4f electrons held in the core, so their levels are left out of the gap. Our DFT code has no PAW file of Eu, Gd or Yb with 4f in the core, so VASP calculated these cells. The undoped ones are our DFT code's.", "check_against_measurements": "This method missed its check: for six elements, differences between mean shifts were 0.32 V off, where 0.25 was allowed and predicting no change gives 0.44. That supports a large change's direction, and not its size. The other quantities are unchecked. No measured shift was compared for Eu. No measured shift was compared for Pm.", "limits": "There is no silicon channel, gate metal or fixed charge, and the layer was put at the interface by hand. The potentials have no explicit long-range electrostatics. PET-MAD's energies favour large dipoles more than r²SCAN's do, so it probably exaggerates differences between layers. The slab's free faces can set its gap. The melt's height is fixed by an assumed volume for each oxide, which the added thickness mostly repeats.", "note": "This is one small glass. Its step scatters from glass to glass by 0.6 to 1.2 V, depending on the layer, so only the mean of many is a prediction. A state's shares are of its weight inside VASP's PAW spheres, and another division would give other shares.", "caution": "Some of these results are doubtful; see the notes after them.", "zero_of_the_shifts": "The blank only adds HfO₂ to HfO₂, which should shift nothing, yet its vacuum step lies 0.26 ± 0.05 V from that of the stack with no layer, for an unknown cause. So the zero of these shifts is unsure by about that much, and those from the blank were mostly more negative than the measured ones.", "threshold_shift_of_all_cells_V": {"mean": -0.5, "standard_error": 0.063, "cells": 128, "mean_from_the_stack_with_no_layer": -0.236}, "r2SCAN": {"vacuum_step_hafnia_less_silica_eV": -0.004, "slab_gap_eV": 3.455, "highest_filled_state_shares": {"O": 0.96, "Si": 0.0, "Hf": 0.04, "Pm": 0.0, "Eu": 0.0}, "lowest_empty_state_shares": {"O": 0.19, "Si": 0.02, "Hf": 0.11, "Pm": 0.54, "Eu": 0.14}, "threshold_shift_V": -1.023, "largest_force_left_eV_per_angstrom": 0.878, "dopants": {"Eu": {"effective_coordination_number": 5.59, "oxygen_bond_angstrom": 2.329, "share_of_its_oxygens_on_Si": 0.33, "share_of_its_oxygens_on_Hf": 0.67}, "Pm": {"effective_coordination_number": 5.7, "oxygen_bond_angstrom": 2.372, "share_of_its_oxygens_on_Si": 0.59, "share_of_its_oxygens_on_Hf": 0.59}}, "Si_O_Si_bridges": 40, "oxygens_on_one_Si": 16, "O_O_bonds": 0}, "structure_from_the_learned_potentials": {"cell_angstrom": [10.5, 10.5, 29.0], "elements": "O Si O Si O O O O O O Si O Si O O O O Si O Si O O O Si O O Si O O O O Si Si Si O O Si O Si O O O O O O O Si Si Si O Si O Si Si O Si O O O O Si O Si Si O O O O O O Si O O Hf O O O O O O O Hf O O Hf O O Hf Hf Hf Hf O O O O O Hf O O O O O Hf O Hf Hf Hf O Hf O Hf Hf O O O Hf O Hf Hf O O O O Hf O O O O O O Hf O O Hf O O Hf O O Hf Hf O O O Pm O O O Eu O O Eu Pm Pm O O O Pm O O O Pm Pm O", "tags": "10001100010110110101101110011001111100011100111000100111100001000000010011211212221112221112221121211221212112211211211221221222211222112112221111111111111111111111", "positions_angstrom": [[1.375, 3.468, 9.931], [8.499, 0.38, 6.248], [6.005, 5.307, 7.841], [9.253, 5.872, 6.784], [1.672, 0.258, 13.636], [7.138, 3.639, 9.538], [2.183, 1.842, 8.029], [8.112, 10.235, 7.692], [0.698, 2.908, 6.109], [6.196, 9.147, 9.369], [9.8, 2.844, 6.956], [9.256, 5.555, 10.408], [0.998, 2.066, 9.156], [5.594, 0.103, 7.222], [3.345, 3.825, 11.832], [9.787, 10.235, 12.36], [1.512, 9.627, 7.698], [6.787, 8.696, 10.833], [10.091, 1.973, 8.292], [9.284, 6.986, 9.693], [4.504, 3.726, 9.716], [7.318, 10.379, 5.236], [6.75, 1.1, 9.464], [4.435, 2.809, 11.09], [6.918, 9.93, 11.866], [7.854, 5.862, 5.951], [1.434, 7.113, 5.934], [1.973, 8.269, 12.013], [2.786, 8.338, 9.652], [1.994, 0.681, 5.669], [9.397, 4.352, 7.322], [1.753, 7.508, 10.607], [10.032, 1.131, 11.594], [1.982, 4.456, 11.068], [4.444, 3.434, 14.872], [5.649, 7.757, 11.646], [5.011, 2.874, 6.034], [5.503, 6.865, 5.733], [4.252, 7.87, 5.741], [8.152, 7.911, 10.434], [2.262, 5.955, 10.533], [0.611, 1.044, 10.383], [9.069, 6.907, 8.047], [4.816, 9.271, 5.025], [0.24, 7.674, 10.052], [4.789, 6.206, 13.79], [0.82, 1.567, 14.11], [2.5, 8.381, 8.089], [2.096, 2.129, 6.425], [8.59, 2.023, 6.226], [5.809, 7.353, 13.259], [5.71, 4.23, 5.452], [5.738, 3.947, 8.717], [5.288, 2.039, 15.171], [6.026, 2.656, 11.57], [7.176, 2.279, 10.439], [6.787, 2.629, 15.53], [1.685, 7.072, 7.554], [0.053, 6.23, 5.816], [9.991, 10.393, 5.942], [1.025, 9.971, 6.168], [10.061, 1.19, 15.116], [6.66, 10.376, 8.404], [6.28, 5.552, 6.24], [3.852, 8.416, 7.208], [5.303, 1.534, 5.152], [3.381, 3.003, 6.0], [5.571, 2.79, 7.578], [1.128, 8.597, 5.339], [8.61, 1.982, 11.202], [5.718, 0.02, 5.599], [2.946, 6.941, 5.248], [9.731, 6.322, 16.649], [6.042, 8.289, 20.204], [6.371, 9.215, 22.155], [10.209, 6.973, 13.354], [2.255, 5.257, 19.221], [6.369, 3.969, 22.156], [1.063, 9.502, 20.14], [8.122, 3.642, 23.967], [8.121, 8.894, 23.968], [4.619, 5.083, 22.45], [3.164, 1.278, 18.968], [8.267, 9.956, 20.324], [2.882, 7.595, 16.442], [9.87, 9.217, 22.151], [1.128, 1.2, 23.915], [8.12, 10.332, 22.442], [7.732, 0.19, 18.507], [2.77, 9.796, 18.981], [9.813, 8.415, 20.064], [9.873, 1.242, 21.96], [4.622, 1.2, 23.914], [2.868, 3.97, 22.157], [5.492, 1.042, 13.869], [1.705, 7.753, 17.95], [4.622, 10.33, 22.442], [7.307, 7.355, 16.221], [1.118, 3.64, 23.975], [1.061, 4.648, 12.379], [8.598, 4.872, 14.707], [6.37, 6.493, 21.965], [2.87, 7.746, 23.546], [7.863, 7.377, 19.939], [2.87, 2.494, 23.542], [8.899, 6.929, 14.912], [9.871, 2.496, 23.543], [6.515, 1.683, 18.856], [4.108, 5.368, 18.802], [1.116, 8.894, 23.969], [1.12, 5.081, 22.449], [8.228, 6.783, 18.014], [7.344, 6.888, 13.498], [2.873, 1.247, 21.954], [7.497, 4.982, 17.698], [0.875, 5.704, 17.874], [4.616, 3.64, 23.97], [4.798, 2.356, 19.474], [0.668, 8.784, 13.499], [9.874, 3.966, 22.156], [8.113, 1.204, 23.912], [0.597, 3.72, 17.456], [1.126, 6.453, 23.918], [1.119, 10.333, 22.441], [4.282, 3.466, 17.879], [2.875, 6.496, 21.962], [2.869, 9.221, 22.16], [9.87, 6.492, 21.965], [8.122, 6.452, 23.92], [4.51, 6.361, 16.916], [10.156, 10.235, 16.707], [6.369, 1.243, 21.956], [4.622, 8.89, 23.968], [6.371, 7.744, 23.547], [2.137, 8.318, 14.745], [6.536, 9.01, 18.394], [9.871, 7.749, 23.544], [4.751, 4.175, 20.302], [10.038, 6.561, 19.163], [6.368, 2.495, 23.54], [8.122, 5.082, 22.447], [4.621, 6.45, 23.924], [1.496, 0.137, 17.267], [4.537, 9.821, 20.238], [7.758, 0.201, 13.904], [1.722, 2.676, 14.836], [3.862, 9.124, 17.39], [7.58, 10.381, 16.305], [2.555, 2.18, 16.992], [9.352, 8.976, 18.12], [9.723, 8.956, 15.039], [5.795, 9.154, 16.367], [6.105, 5.064, 15.666], [9.272, 4.741, 12.428], [9.33, 1.21, 17.803], [5.511, 8.732, 14.13], [0.038, 2.188, 12.766], [9.008, 3.312, 16.673], [4.771, 6.988, 19.685], [3.822, 1.342, 11.149], [4.456, 1.138, 16.223], [3.997, 10.162, 12.648], [2.727, 4.831, 14.138], [2.014, 5.748, 16.124]]}, "structure_after_r2SCAN": {"cell_angstrom": [10.5, 10.5, 29.0], "elements": "O Si O Si O O O O O O Si O Si O O O O Si O Si O O O Si O O Si O O O O Si Si Si O O Si O Si O O O O O O O Si Si Si O Si O Si Si O Si O O O O Si O Si Si O O O O O O Si O O Hf O O O O O O O Hf O O Hf O O Hf Hf Hf Hf O O O O O Hf O O O O O Hf O Hf Hf Hf O Hf O Hf Hf O O O Hf O Hf Hf O O O O Hf O O O O O O Hf O O Hf O O Hf O O Hf Hf O O O Pm O O O Eu O O Eu Pm Pm O O O Pm O O O Pm Pm O", "tags": "10001100010110110101101110011001111100011100111000100111100001000000010011211212221112221112221121211221212112211211211221221222211222112112221111111111111111111111", "positions_angstrom": [[1.282, 3.456, 9.906], [8.499, 0.38, 6.248], [6.005, 5.307, 7.841], [9.253, 5.872, 6.784], [1.604, 0.069, 13.301], [7.108, 3.629, 9.564], [2.183, 1.842, 8.029], [8.112, 10.235, 7.692], [0.698, 2.908, 6.109], [6.187, 9.113, 9.296], [9.8, 2.844, 6.956], [9.226, 5.372, 10.308], [0.996, 2.047, 9.14], [5.594, 0.103, 7.222], [3.241, 3.586, 11.75], [9.654, 10.199, 12.161], [1.512, 9.627, 7.698], [6.628, 8.524, 10.763], [10.091, 1.973, 8.292], [9.196, 6.843, 9.704], [4.487, 3.716, 9.691], [7.318, 10.379, 5.236], [6.791, 1.073, 9.469], [4.365, 2.66, 10.972], [6.836, 9.676, 11.856], [7.854, 5.862, 5.951], [1.434, 7.113, 5.934], [1.84, 8.077, 12.036], [2.691, 8.319, 9.678], [1.994, 0.681, 5.669], [9.397, 4.352, 7.322], [1.679, 7.382, 10.582], [10.006, 1.122, 11.515], [1.988, 4.399, 11.027], [4.473, 3.04, 14.358], [5.264, 7.72, 11.371], [5.011, 2.874, 6.034], [5.503, 6.865, 5.733], [4.252, 7.87, 5.741], [7.956, 7.646, 10.41], [2.264, 5.872, 10.418], [0.592, 0.998, 10.329], [9.069, 6.907, 8.047], [4.816, 9.271, 5.025], [0.138, 7.571, 10.1], [4.397, 5.728, 13.197], [0.809, 1.306, 14.008], [2.5, 8.381, 8.089], [2.096, 2.129, 6.425], [8.59, 2.023, 6.226], [5.141, 7.137, 12.939], [5.71, 4.23, 5.452], [5.738, 3.947, 8.717], [5.196, 1.667, 14.8], [5.94, 2.524, 11.542], [7.144, 2.266, 10.445], [6.789, 2.198, 14.787], [1.685, 7.072, 7.554], [0.053, 6.23, 5.816], [9.991, 10.393, 5.942], [1.025, 9.971, 6.168], [9.982, 0.831, 14.874], [6.66, 10.376, 8.404], [6.28, 5.552, 6.24], [3.852, 8.416, 7.208], [5.303, 1.534, 5.152], [3.381, 3.003, 6.0], [5.571, 2.79, 7.578], [1.128, 8.597, 5.339], [8.584, 2.012, 11.223], [5.718, 0.02, 5.599], [2.946, 6.941, 5.248], [9.299, 6.184, 16.137], [5.643, 7.91, 19.501], [5.771, 8.391, 21.639], [9.813, 6.852, 13.007], [1.898, 4.252, 18.05], [5.769, 3.144, 21.64], [0.568, 8.931, 19.688], [7.522, 2.818, 23.451], [7.521, 8.07, 23.452], [4.019, 4.259, 21.934], [3.135, 0.882, 18.69], [7.666, 9.291, 19.886], [2.49, 7.302, 15.91], [9.27, 8.392, 21.635], [0.528, 0.376, 23.398], [7.52, 9.507, 21.925], [7.524, -0.186, 18.152], [2.346, 9.401, 18.578], [9.34, 7.827, 19.552], [9.273, 0.418, 21.444], [4.021, 0.376, 23.398], [2.267, 3.145, 21.641], [5.237, 0.431, 13.7], [1.574, 7.122, 17.618], [4.021, 9.506, 21.926], [6.84, 6.965, 15.955], [0.518, 2.816, 23.458], [1.128, 4.661, 12.362], [8.117, 4.82, 14.135], [5.77, 5.668, 21.449], [2.27, 6.922, 23.03], [7.429, 6.901, 19.319], [2.269, 1.669, 23.026], [8.399, 6.857, 14.489], [9.27, 1.672, 23.026], [6.659, 1.628, 18.34], [3.792, 4.867, 18.024], [0.516, 8.069, 23.452], [0.52, 4.257, 21.933], [7.77, 6.146, 17.506], [6.694, 6.952, 13.368], [2.272, 0.422, 21.438], [7.002, 4.401, 17.103], [0.394, 5.321, 17.151], [4.016, 2.816, 23.454], [4.76, 2.038, 18.833], [0.224, 8.64, 13.198], [9.273, 3.141, 21.639], [7.513, 0.379, 23.396], [-0.199, 3.435, 16.802], [0.526, 5.629, 23.402], [0.519, 9.508, 21.925], [4.165, 3.08, 17.263], [2.275, 5.672, 21.446], [2.268, 8.397, 21.644], [9.27, 5.668, 21.448], [7.522, 5.628, 23.404], [3.892, 5.674, 16.02], [9.933, 9.802, 16.355], [5.768, 0.419, 21.44], [4.021, 8.066, 23.452], [5.771, 6.92, 23.03], [1.129, 8.454, 14.903], [5.928, 9.116, 17.953], [9.27, 6.924, 23.028], [4.237, 3.775, 19.713], [9.68, 6.066, 18.616], [5.768, 1.671, 23.024], [7.522, 4.258, 21.931], [4.02, 5.626, 23.408], [1.18, -0.131, 17.169], [3.927, 9.014, 19.798], [7.725, 0.189, 13.673], [1.73, 2.302, 14.87], [3.402, 8.801, 16.925], [7.424, 10.268, 16.003], [1.815, 2.161, 17.176], [8.989, 8.617, 17.694], [9.069, 8.846, 14.518], [5.274, 9.251, 15.845], [5.932, 4.815, 14.905], [9.404, 4.554, 12.312], [9.249, 0.749, 17.599], [4.336, 8.249, 13.874], [0.063, 2.116, 12.721], [8.243, 2.535, 16.606], [4.851, 6.46, 18.543], [3.79, 1.19, 10.848], [4.655, 0.885, 16.127], [3.64, 9.936, 12.268], [2.674, 4.367, 14.108], [1.352, 5.646, 15.394]]}, "notes_on_the_results": {"known_limit": "Where our DFT code holds a lanthanide's 4f shell in the core, it uses pslibrary's PAW files with an added f projector. That projector was set by agreement with VASP, so a repeat in VASP isn't wholly independent. "}, "run_times": ["melt and quench of 2 cells with the learned potential PET-MAD, 64 runs (164 atoms): 1,916 to 7,999 s each on 4 vCPUs (AMD EPYC, Intel Xeon).", "r²SCAN relaxation in VASP, 128 runs (164 atoms): 861 to 7,116 s each on 16 vCPUs (AMD EPYC, Intel Xeon).", "HSE06 single point in VASP, 4 runs (164 atoms): 1,146 to 2,007 s each on 16 vCPUs (AMD EPYC)."]}